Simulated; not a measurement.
{"formula": "Ni2PdSn4", "space_group": "R-3m", "property": "plasma frequency and Fermi velocity", "method": {"name": "r²SCAN", "program": "The DFT code and BoltzTraP2 26.3.1", "known_error": "In our tests on 28 metals, its plasma frequencies missed the measured ones by 13% in the median and were mostly too high, most of all in the magnets Fe and FeSn, at 1.7 and 2.6 times the measured."}, "notes": ["BoltzTraP2 interpolated the bands from 198 irreducible k-points. The sums over the Fermi surface are at 300 K, without spin–orbit coupling. The plasma frequency is Drude's, unscreened. All electrons are taken to have one mean free path λ, which isn't calculated. Correlations that make electrons heavier are left out."], "structure": {"cell": {"a": 4.15, "c": 26.849}, "sites": [["Ni", "6c", 0, 0, 0.0987], ["Pd", "3a", 0, 0, 0], ["Sn", "6c", 0, 0, 0.2003], ["Sn", "6c", 0, 0, 0.3846]], "relaxed_in": "r²SCAN", "starting_structure": "a calculated one from the Alexandria database"}, "values": {"plasma_frequency_eV": 6.22, "rms_fermi_velocity_1e5_m_per_s": 9.51, "resistivity_times_mean_free_path_1e-16_ohm_m2": 12.2, "lowest_plasma_frequency_eV": 4.24, "highest_plasma_frequency_eV": 7.0, "resistivity_times_mean_free_path_along_best_axis_1e-16_ohm_m2": 9.7, "resistivity_times_mean_free_path_along_worst_axis_1e-16_ohm_m2": 25.5}, "ground_state": {"method": "r²SCAN", "program": "dft", "energy_above_hull_meV_per_atom": 2, "magnetic_order": "none"}, "notes_on_the_results": {"notes": ["The plasma frequency is 7.00 eV in the ab plane and 4.24 along c, with a root mean square of 6.22. On their own k-mesh, these sums have 0.31 states per eV and atom at the Fermi level.", "The resistivity times λ is 9.70 × 10⁻¹⁶ Ω m² in the ab plane and 25.5 along c, with a harmonic mean of 12.2."]}, "run_times": {"this_property": ["r²SCAN single point with band energies, 2 runs (7 atoms, 392 k-points): 16 s (bands at 80 k-points) and 24 s (bands at 198 k-points) on 4 vCPUs (AMD EPYC).", "r²SCAN single point with band energies (7 atoms, 392 k-points, bands at 320 k-points): 13 s on 16 vCPUs (AMD EPYC).", "BoltzTraP2, band interpolation and Boltzmann transport, 2 runs (7 atoms, 6 bands): 10 s (80 irreducible k-points) and 10 s (198 irreducible k-points) on 4 vCPUs (Intel Xeon).", "Together these used 7.5 vCPU-minutes."]}}